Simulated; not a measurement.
{"formula": "Ag2BeSnTe4", "space_group": "I-42m", "property": "relaxed structure and formation energy", "method": {"name": "r²SCAN+rVV10", "program": "dft", "known_error": "On compounds with a large volume per atom in our tests, it missed measured formation enthalpies by 0.06 eV per atom and volumes by 1.7% on average. Its competing phases and elements may have used one too. Put on one zero, their energies agreed within 0.13 meV per atom in nine of ten, but about one magnetic run in fifty ended in another state."}, "notes": ["A learned potential took the relaxation's first steps, and DFT finished it. No distortion of lower symmetry was looked for, except any that an order of spins or orbitals brings, so the crystal may be unstable against one.", "The values with spin–orbit coupling rest on a further run, with no atom moved. All the others leave it out.", "The hull is built from a list of measured and predicted phases of these elements, in the same method. Most of those were relaxed by a learned potential and then loosely by DFT, which in a few left the potential's cell as it was.", "In our tests the cohesive energies of 22 transition metals missed by 0.4 eV per atom on average, and a compound carries its elements' errors in proportion.", "The formation energy is relative to fcc Ag, hcp Be, grey Sn and trigonal Te.", "Our list of phases has no other structure of this formula, so none was compared.", "r²SCAN+rVV10 puts Cu's and Ag's filled d levels too high, so such a compound's gap is typically 0.6 to 1.1 eV too narrow, and can close."], "caution": "Some of these results are doubtful; see the notes after them.", "structure": {"cell": {"a": 6.051, "c": 13.025}, "sites": [["Ag", "4d", 0, 0.5, 0.25], ["Be", "2a", 0, 0, 0], ["Sn", "2b", 0, 0, 0.5], ["Te", "8i", 0.226, 0.226, 0.1182]], "relaxed_in": "r²SCAN+rVV10", "before_relaxation": {"source": "a calculated one, made by putting other elements into a structure from the Materials Project or the Crystallography Open Database and relaxing it with the learned potential PET-OMat", "space_group": "I-42m", "cell": {"a": 6.144, "c": 13.125}, "sites": [["Ag", "4d", 0, 0.5, 0.25], ["Be", "2a", 0, 0, 0], ["Sn", "2b", 0, 0, 0.5], ["Te", "8i", 0.2223, 0.2223, 0.1183]]}}, "values": {"formation_energy_eV_per_atom": -0.176, "energy_above_hull_meV_per_atom": 59, "cohesive_energy_eV_per_atom": 3.14, "band_gap_eV": 0.0, "states_at_fermi_level_per_eV_per_atom": 0.06, "unenhanced_sommerfeld_coefficient_mJ_per_K2_per_mol_of_atoms": 0.13, "density_g_per_cm3": 5.95, "volume_Å3_per_atom": 29.81, "magnetic_order": "none", "formation_energy_with_spin_orbit_eV_per_atom": -0.171, "band_gap_with_spin_orbit_eV": 0.0, "states_at_fermi_level_with_spin_orbit_per_eV_per_atom": 0.07, "dimensions_of_bonding": 3, "is_polar": false, "nearest_neighbours_Å": {"Be–Te": 2.47, "Ag–Te": 2.75, "Sn–Te": 2.81}, "neighbours": {"Ag": "4 Te at 2.75 Å [AgTe₄ tetrahedron, angles 103 to 113°]", "Be": "4 Te at 2.47 Å [BeTe₄ tetrahedron, angles 103 to 113°]", "Sn": "4 Te at 2.81 Å [SnTe₄ tetrahedron]", "Te": "1 Be at 2.47 Å, 2 Ag at 2.75 Å and 1 Sn at 2.81 Å"}, "lowest_mixture_of_other_formulas": [{"formula": "AgSnTe2", "space_group": "R-3m", "share_of_atoms": 0.5, "formation_energy_eV_per_atom": -0.208, "structure_is_by_analogy": true}, {"formula": "BeTe", "space_group": "F-43m", "share_of_atoms": 0.25, "formation_energy_eV_per_atom": -0.461, "structure_is_from": "the Materials Project"}, {"formula": "Ag2Te", "space_group": "P2_1/c", "share_of_atoms": 0.188, "formation_energy_eV_per_atom": -0.081, "structure_is_from": "the Materials Project"}, {"formula": "Te", "share_of_atoms": 0.062}], "energy_above_that_mixture_meV_per_atom": 59}, "notes_on_the_results": {"notes": ["The states at the Fermi level are averaged over about 0.1 eV. Its bands overlap so little that this average may be what gives it most of them, so they and the Sommerfeld coefficient are only rough.", "Through its 4 Te, Ag shares corners with 4 Ag (Ag–Te–Ag 102°), 4 Be and 4 Sn. Through its 4 Te, Be shares corners with 8 Ag and 4 Sn. Through its 4 Te, Sn shares corners with 8 Ag and 4 Be.", "No lower state came from starting with parallel spins.", "It has no gap, as the valence and conduction bands overlap, by at least 0.13 eV.", "With spin–orbit coupling it has no gap, as the valence and conduction bands overlap by at least 0.08 eV. Without it there is none, as they overlap by at least 0.13 eV. The two overlaps come from different k-points, so a change in them needn't all be the coupling's."]}, "run_times": {"relaxation_and_ground_state": ["The learned potential PET-MAD, first guess at the structure, which DFT may not use (8 atoms): 14 s on 4 vCPUs (AMD EPYC).", "r²SCAN+rVV10 single point, 5 runs (8 atoms): from 11 s (147 k-points, light settings) to 45 s (147 k-points, spin-polarised, light settings) on 4 vCPUs, summing to 2.1 min.", "r²SCAN+rVV10 relaxation (8 atoms, 147 k-points, 5 steps): 19 s on 16 vCPUs (Intel Xeon).", "r²SCAN+rVV10 single point with band energies, 3 runs (8 atoms, 200 k-points): from 14 s (bands at 11 k-points) to 54 s (bands at 278 k-points) on 4 vCPUs (Intel Xeon), summing to 2.0 min.", "r²SCAN+rVV10 single point with density of states (8 atoms, 75 k-points, 600-point k-mesh for the density of states): 41 s on 4 vCPUs (Intel Xeon Platinum 8259CL).", "r²SCAN+rVV10+SOC single point with density of states (8 atoms, 75 k-points, 600-point k-mesh for the density of states): 4.3 min on 4 vCPUs (Intel Xeon Platinum 8175M).", "r²SCAN+rVV10+SOC single point with band energies (8 atoms, 75 k-points, bands at 8 k-points): 20 s on 4 vCPUs (AMD EPYC 9R45).", "Together these used 44 vCPU-minutes."]}}